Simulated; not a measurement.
{"formula": "K2AuSbCl6", "space_group": "P1", "property": "relaxed structure and formation energy", "method": {"name": "r²SCAN+rVV10", "program": "our DFT code"}, "notes": ["The values with spin–orbit coupling rest on a further run, with no atom moved. All the others leave it out. In our tests on six compounds, our DFT code and VASP differed by 0.01 eV per atom on average in the coupling's effect on the formation energy.", "The hull is built from a list of measured and predicted phases of these elements, in the same method. Most of those were relaxed by a learned potential and then loosely by DFT, which in a few left the potential's cell as it was.", "In our tests the cohesive energies of 22 transition metals missed by 0.4 eV per atom on average, and a compound carries its elements' errors in proportion.", "A label such as K1 counts that element's sites, in the structure's order.", "The formation energy is relative to bcc K, fcc Au, rhombohedral Sb and Cl₂ molecules.", "In our tests on compounds of Rh, Ir, Pd, Pt or Au with oxygen or a halogen, the gap in r²SCAN+rVV10 was typically 30 to 50% narrower than HSE06's, which may itself be too wide.", "With spin–orbit coupling a gap in r²SCAN+rVV10 is usually too narrow, so it needn't be nearer the real one than the gap without."], "caution": "Some of these results are doubtful; see the notes after them.", "values": {"formation_energy_eV_per_atom": -1.389, "energy_above_hull_meV_per_atom": 76, "cohesive_energy_eV_per_atom": 3.02, "band_gap_eV": 3.15, "gap_is_direct": false, "least_direct_gap_eV": 3.3, "density_g_per_cm3": 3.4, "volume_Å3_per_atom": 29.74, "magnetic_order": "none", "formation_energy_with_spin_orbit_eV_per_atom": -1.378, "band_gap_with_spin_orbit_eV": 3.0, "least_direct_gap_with_spin_orbit_eV": 3.19, "dimensions_of_bonding": 3, "is_polar": true, "nearest_neighbours_Å": {"Au–Cl": 2.28, "Sb–Cl": 2.48, "K–Cl": 3.07}, "neighbours": {"K1": "6 Cl at 3.09 to 3.32 Å", "K2": "7 Cl (6 at 3.07 to 3.46 and 1 at 3.91 Å) and 1 Au at 3.86 Å [2 more Cl at 4.34 to 4.42 Å]", "Au": "3 Cl (2 at 2.28 and 1 at 3.22 Å, the nearest two 173° apart) [AuCl₃, flat, with angles of 80, 96 and 173°; 1 more Cl at 3.36 Å]", "Sb": "6 Cl at 2.48 to 2.99 Å", "Cl1": "1 Sb at 2.64 Å, 2 K at 3.07 and 3.12 Å and 1 Au at 3.22 Å", "Cl2": "1 Sb at 2.63 Å and 3 K (1 at 3.10, 1 at 3.46 and 1 at 3.91 Å)", "Cl3 and Cl5": "1 Sb at 2.48 to 2.49 Å and 2 K at 3.15 to 3.32 Å", "Cl4 and Cl6": "1 Au at 2.28 Å, 1 Sb at 2.92 to 2.99 Å and 2 K at 3.09 to 3.32 Å"}, "shortest_distances_of_other_pairs_Å": {"K–Au": 3.52}, "lowest_mixture_of_other_formulas": [{"formula": "K2SbCl5", "space_group": "P2_1/c", "share_of_atoms": 0.64, "formation_energy_eV_per_atom": -1.736, "structure_is_from": "the Materials Project"}, {"formula": "KSbCl6", "space_group": "C2/c", "share_of_atoms": 0.16, "formation_energy_eV_per_atom": -1.339, "structure_is_from": "the Materials Project"}, {"formula": "KAuCl4", "space_group": "P2_1/c", "share_of_atoms": 0.12, "formation_energy_eV_per_atom": -1.166, "structure_is_from": "the Materials Project"}, {"formula": "Au", "share_of_atoms": 0.08}], "energy_above_that_mixture_meV_per_atom": 76}, "structure": {"cell": {"a": 7.587, "b": 7.429, "c": 7.281, "alpha": 60.48, "beta": 89.85, "gamma": 61.12}, "sites": [["K", "1a", 0, 0, 0], ["K", "1a", 0.4462, 0.0528, 0.4204], ["Au", "1a", 0.2268, 0.6096, 0.8105], ["Sb", "1a", 0.6787, 0.6014, 0.1246], ["Cl", "1a", 0.0084, 0.1373, 0.3402], ["Cl", "1a", 0.3638, 0.0719, 0.8798], ["Cl", "1a", 0.452, 0.5031, 0.35], ["Cl", "1a", 0.5668, 0.4912, 0.8167], ["Cl", "1a", 0.8366, 0.671, 0.3609], ["Cl", "1a", 0.8801, 0.7702, 0.7963]], "relaxed_in": "r²SCAN+rVV10", "before_relaxation": {"source": "a calculated one from the Alexandria database", "space_group": "P1", "cell": {"a": 7.548, "b": 7.716, "c": 8.037, "alpha": 63.7, "beta": 89.46, "gamma": 60.88}, "sites": [["K", "1a", 0, 0, 0], ["K", "1a", 0.4633, 0.0372, 0.4547], ["Au", "1a", 0.2428, 0.6341, 0.7719], ["Sb", "1a", 0.6859, 0.6125, 0.0751], ["Cl", "1a", 0.0116, 0.1814, 0.2792], ["Cl", "1a", 0.3715, 0.0389, 0.8507], ["Cl", "1a", 0.4535, 0.5227, 0.2724], ["Cl", "1a", 0.5879, 0.5063, 0.7679], ["Cl", "1a", 0.7997, 0.7252, 0.2795], ["Cl", "1a", 0.8952, 0.7915, 0.774]]}}, "notes_on_the_results": {"notes": ["DFT reaches this structure both by itself and after a learned potential has taken the relaxation's first steps. No distortion of lower symmetry was looked for, except any that an order of spins or orbitals brings, so the crystal may be unstable against one.", "The crystal's relaxation moved far from the starting structure.", "Through its 3 Cl, Au shares corners with 3 Sb. Through its 6 Cl, Sb shares corners with 3 Au. That count leaves out K.", "Another structure of this formula, one from the Materials Project in space group Fm-3m, lies 70 meV per atom above the crystal.", "No moments survive from a start with parallel spins.", "The band gap is indirect, from a point near k = (−0.19, 0.24, 0.69) to the zone-boundary point k = (0, 0.5, 0.5). The least direct gap lies at the zone-boundary point k = (0, 0, 0.5). Here k is in the reciprocal axes of the conventional cell."], "on_the_method": {"known_error": "On compounds with a large volume per atom in our tests, it missed measured formation enthalpies by 0.06 eV per atom and volumes by 1.7% on average. Its competing phases and elements may have used any of our builds. Put on one zero, their energies agreed within 0.13 meV per atom in nine of ten, but about one magnetic run in fifty ended in another state."}}, "run_times": {"relaxation_and_ground_state": ["The learned potential PET-MAD, first guess at the structure, which DFT may not use (10 atoms): 7 s on 4 vCPUs (Intel Xeon).", "Our DFT code, r²SCAN+rVV10 single point, 3 runs (10 atoms, 3×3×3 k-mesh): from 11 s to 33 s (spin-polarised) on 4 vCPUs (Intel Xeon), summing to 62 s.", "Our DFT code, r²SCAN+rVV10 single point (10 atoms, 5×5×5 k-mesh): 10 s on 16 vCPUs (Intel Xeon).", "Our DFT code, r²SCAN+rVV10 relaxation, 4 runs (10 atoms): from 3 s (3×3×3 k-mesh, 2 steps) to 17 s (3×3×3 k-mesh, 11 steps) on 16 vCPUs, summing to 41 s.", "Our DFT code, r²SCAN+rVV10 single point with band energies, 3 runs (10 atoms, 36 k-points): from 6 s (bands at 114 k-points) to 7 s (bands at 44 k-points) on 16 vCPUs, summing to 19 s.", "Our DFT code, r²SCAN+rVV10+SOC single point with band energies, 2 runs (10 atoms, 3×3×3 k-mesh): 8 s (with a search for the band edges over many further k-points) and 29 s (bands at 11 k-points) on 16 vCPUs.", "Together these used 33 vCPU-minutes."]}}